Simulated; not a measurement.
{"formula": "K3VBr6", "space_group": "R-3c", "property": "refractive index and optical absorption", "method": {"name": "r²SCAN+U+rVV10 by independent particles, moved to HSE06's gap, without excitons, local fields, phonons or spin–orbit coupling", "program": "dft", "known_error": "We have no test on magnets, and in our tests on 54 other crystals with direct gaps over 1.2 eV, it missed the refractive index measured below the gap by 3% on average."}, "notes": ["In a magnet one shift for all transitions is crude, and those within an ion's own shell, which colour many such crystals, are missing.", "The onsets share the error of HSE06's gap. In our tests on 44 magnetic insulators of 3d metals, HSE06 missed the measured gap, mostly an edge of absorption, by 0.7 eV on average, and was usually too wide.", "Coordinates of k are in the reciprocal axes of the conventional cell.", "The remaining notes are on the crystal's structure and ground state.", "In our tests on five chlorides and bromides, the gap in r²SCAN with a U was up to 1.5 eV too narrow.", "r²SCAN+U+rVV10 can choose the wrong magnetic order, or give one to a crystal that really has none."], "caution": "The crystal's structure or ground state is in some doubt; see the notes after the results.", "structure": {"cell": {"a": 12.399, "c": 14.382}, "sites": [["K", "18e", 0.3774, 0, 0.25], ["V", "6b", 0, 0, 0], ["Br", "36f", 0.0291, 0.1806, 0.3957]], "relaxed_in": "r²SCAN+U+rVV10 (U = 1 eV on V)", "starting_structure": "a guess, made by putting other elements into another crystal's structure, and relaxing or resizing it with learned potentials"}, "values": {"refractive_index_at_long_wavelengths": 1.77, "electronic_permittivity": 3.14, "refractive_index_at_589_nm": 1.83, "refractive_index_at_589_nm_by_polarisation": {"across c": 1.83, "along c": 1.82}, "birefringence_at_long_wavelengths": 0.009, "birefringence_at_589_nm": 0.007, "abbe_number": 17, "onset_of_direct_absorption_at_1_per_μm_eV": 3.19, "onset_above_band_gap_eV": 0.29, "onset_of_direct_absorption_at_10_per_μm_eV": 3.51, "direct_absorption_at_589_nm_per_μm": 0, "efficiency_of_an_ideal_solar_cell_0.5_μm_thick_by_direct_absorption_percent": 2.9}, "ground_state": {"method": "r²SCAN+U+rVV10", "program": "dft", "energy_above_hull_meV_per_atom": 0, "magnetic_order": "antiferromagnetic", "kind_of_order_is_decided_in_this_method": false}, "notes_on_the_results": {"notes": ["Every transition is moved up by 1.28 eV, which makes the least direct gap 2.90 eV, as in HSE06. That is also its band gap.", "The transition across r²SCAN+U+rVV10's least direct gap, at the zone-boundary point k = (0, 1, 0.5), is forbidden or nearly so: its Kane energy 2|p|²/m is under 0.01 eV. The first transition at that point whose mean Kane energy is 1 eV or more lies 2.37 eV higher.", "The polarisations' onsets lie close together: their spread, from where one reaches 1 per μm to where all do, is 0.07 eV.", "Up to 10 eV, the mean ε₂, smoothed by 0.1 eV, has 5 peaks, of which the lowest in energy and the most prominent are 0.83 at 3.5 eV, 1.8 at 5.1 eV, 2.2 at 6.3 eV and 2.1 at 7.7 eV.", "Sunlight (AM1.5G) offers 2.5 mA/cm² above the band gap of 2.90 eV, of which a film 500 nm thick on a mirror, with no reflection at its front, absorbs 1.2. With only the radiative loss of a perfect absorber with that gap, a film's efficiency would be 2.9%.", "The remaining notes are on the crystal's structure and ground state.", "An estimate puts this formula's other structure higher. It rests on a stored DFT result in the DFT code's r²SCAN+U, shifted by a fit to the scale of the DFT code's r²SCAN+U+rVV10. Only the shift depends on a structure that a learned potential relaxed.", "The magnetic order is undecided, since the lowest states are too close to rank with confidence. The spins lie 7.2 Å or more apart and hardly couple, so they would be paramagnetic at all but the lowest temperatures.", "The gap depends on the order: in r²SCAN+U+rVV10 and on the same k-points, another state, with a net moment of 2.0 μB per formula unit, has a gap that is 0.12 eV narrower."]}, "run_times": {"this_property": ["HSE06 single point with band energies (20 atoms, 3×3×3 k-mesh, bands at 4 k-points, spin-polarised): 3.0 min on 16 vCPUs (Intel Xeon).", "r²SCAN+U+rVV10 single point with independent-particle optics (20 atoms, 80 k-points, 203 bands, k·p interpolation between the k-points, spin-polarised): 2.1 min on 16 vCPUs (Intel Xeon).", "r²SCAN+U+rVV10 single point with independent-particle optics (20 atoms, 80 k-points, 1 k-point for the optics, 49 empty bands, spin-polarised): 99 s on 16 vCPUs (Intel Xeon).", "Together these used 1.8 vCPU-hours."]}}